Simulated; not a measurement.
{"formula": "Pd3Te4", "space_group": "C2/m", "property": "band gap", "method": {"name": "HSE06, without phonons or spin–orbit coupling, but for the values that name the coupling", "program": "dft", "known_error": "In our tests HSE06 closed several narrow gaps, of up to 0.3 eV, and an optical one of 0.75 eV. A zero can also be false where the real crystal has a lower symmetry."}, "notes": ["The calculation keeps the crystal's symmetry, so it could miss a gap that needs orbitals or charges to order, or atoms to pair."], "caution": "The crystal's structure or ground state is in some doubt; see the notes after the results.", "structure": {"cell": {"a": 13.251, "b": 4.177, "c": 7.006, "beta": 121.46}, "sites": [["Pd", "2a", 0, 0, 0], ["Pd", "4i", 0.2591, 0, 0.2746], ["Te", "4i", 0.1178, 0, 0.4598], ["Te", "4i", 0.3651, 0, 0.0241]], "relaxed_in": "r²SCAN", "starting_structure": "a calculated one from the Alexandria database"}, "values": {"band_gap_eV": 0.0, "band_gap_with_spin_orbit_eV": 0.0}, "measured": ["Measured on Pd1.5Te2 (alloy): band gap 0 eV (a metal, no gap)."], "ground_state": {"method": "r²SCAN", "program": "dft", "energy_above_hull_meV_per_atom": 12, "band_gap_eV": 0.0, "band_gap_with_spin_orbit_eV": 0.0, "magnetic_order": "none"}, "notes_on_the_results": {"notes": ["When HSE06 is made self-consistent with spin–orbit coupling, there is still no gap.", "The remaining notes are on the crystal's structure and ground state.", "Learned potentials relaxed some other structures of this formula and put them higher, and DFT didn't calculate them, so one may still be lower."]}, "run_times": {"this_property": ["HSE06 single point with band energies (7 atoms, 108 k-points, bands at 10 k-points): 2.7 min on 16 vCPUs (AMD EPYC).", "HSE06 single point (7 atoms, 108 k-points): 56 s on 16 vCPUs (AMD EPYC).", "r²SCAN+SOC single point with band energies (7 atoms, 189 k-points, with a search for the band edges over many further k-points): 3.1 min on 16 vCPUs (AMD EPYC).", "HSE06+SOC single point with band energies (7 atoms, 108 k-points, bands at 3 k-points): 6.0 min on 32 vCPUs (AMD EPYC).", "Together these used 5.0 vCPU-hours."]}}